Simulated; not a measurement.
{"material": "amorphous SiO₂/largely crystalline HfO₂ with an oxide layer of 75% V and 25% W", "family": "dipole layers between amorphous silica and largely crystalline hafnia", "design": {"dopant": "W", "codopant": "V", "share": 75}, "added_cations_1e14_per_cm2": {"V": 5.44, "W": 1.81}, "method": "Learned potentials made this structure. NEP89 quenched the two films, and PET-MAD relaxed them, and then, with every mass set to 25 u, melted the middle of the stack at 5000 K, held it at 3200 K for 4.5 ps, cooled it to 1400 K in 9 ps and then to 100 K, and relaxed it. r²SCAN at 500 eV (PAW, Γ point, dipole correction) then relaxed it for up to 12 steps, towards 0.12 eV/Å. Atoms tagged 0 stayed where the potentials put them, and those tagged 2 moved as one body. The undoped stacks' and crystalline oxides' values were calculated beforehand in the DFT code, with the same PAW files. A threshold shift is the vacuum step of a blank, which is the same stack with a layer of HfO₂, less this stack's.", "check_against_measurements": "This method missed its check: for six elements, differences between mean shifts were 0.32 V off, where 0.25 was allowed and predicting no change gives 0.44. That supports a large change's direction, and not its size. The other quantities are unchecked. No measured shift was compared for V. No measured shift was compared for W.", "limits": "There is no silicon channel, gate metal or fixed charge, and the layer was put at the interface by hand. The potentials have no explicit long-range electrostatics. PET-MAD's energies favour large dipoles more than r²SCAN's do, so it probably exaggerates differences between layers. The slab's free faces can set its gap. The melt's height is fixed by an assumed volume for each oxide, which the added thickness mostly repeats.", "note": "This is one small glass. Its step scatters from glass to glass by 0.6 to 1.2 V, depending on the layer, so only the mean of many is a prediction. A state's shares are as the DFT code divides it among the atoms, and another division would give other shares.", "zero_of_the_shifts": "The blank only adds HfO₂ to HfO₂, which should shift nothing, yet its vacuum step lies 0.26 ± 0.05 V from that of the stack with no layer, for an unknown cause. So the zero of these shifts is unsure by about that much, and those from the blank were mostly more negative than the measured ones. This layer's mean shift is negative from the blank and positive from the stack with no layer, so the calculation doesn't show which way it moves a threshold.", "threshold_shift_of_all_cells_V": {"mean": -0.19, "standard_error": 0.072, "cells": 119, "mean_from_the_stack_with_no_layer": 0.081}, "r2SCAN": {"vacuum_step_hafnia_less_silica_eV": -1.308, "slab_gap_eV": 1.465, "highest_filled_state_shares": {"O": 0.93, "Si": 0.0, "Hf": 0.06, "V": 0.0, "W": 0.0}, "lowest_empty_state_shares": {"O": 0.23, "Si": 0.0, "Hf": 0.02, "V": 0.74, "W": 0.01}, "threshold_shift_V": -0.516, "largest_force_left_eV_per_angstrom": 0.075, "dopants": {"V": {"effective_coordination_number": 3.65, "oxygen_bond_angstrom": 1.709, "share_of_its_oxygens_on_Si": 0.14, "share_of_its_oxygens_on_Hf": 0.43}, "W": {"effective_coordination_number": 4.72, "oxygen_bond_angstrom": 1.835, "share_of_its_oxygens_on_Si": 0.0, "share_of_its_oxygens_on_Hf": 0.7}}, "Si_O_Si_bridges": 46, "oxygens_on_one_Si": 4, "O_O_bonds": 0}, "structure_from_the_learned_potentials": {"cell_angstrom": [10.5, 10.5, 30.0], "elements": "O Si O O O O O O Si Si O O O Si O O O Si O O Si O O O Si Si O Si Si Si Si O O O O O O Si Si O Si O Si O O O O O Si Si O O O Si O O O Si O O Si O Si O O Si Si O O O O O Hf O O O Hf O O O O O O O O O Hf O Hf O O O O O O O Hf O O O O O Hf O Hf O O O Hf O Hf Hf Hf O O O Hf O Hf Hf O O O Hf Hf O Hf O Hf O O Hf O O O Hf O Hf Hf Hf O Hf O O O O V O O O O O V W O O O V W O O O O O V O O O O V O O V", "tags": "11000011000111110101000110110001100010001001010111000100100101010110100021211122221122221212212211122111121222221212111121122122212211111212211111111111111111111111111111111", "positions_angstrom": [[1.202, 4.447, 11.852], [0.692, 1.244, 9.17], [7.84, 9.416, 5.603], [8.157, 5.403, 7.392], [1.144, 0.239, 5.85], [3.814, 4.537, 5.59], [8.003, 9.271, 10.025], [6.744, 0.878, 9.652], [5.002, 1.686, 6.125], [2.759, 5.348, 6.553], [5.724, 2.92, 5.379], [0.507, 1.873, 12.315], [5.507, 9.046, 10.375], [3.534, 0.291, 13.248], [6.932, 5.287, 11.73], [4.867, 6.982, 12.047], [7.448, 3.324, 8.901], [8.445, 5.669, 11.332], [1.737, 1.59, 7.972], [4.332, 9.488, 12.715], [8.158, 5.497, 5.765], [0.932, 2.723, 5.652], [3.029, 6.828, 5.971], [8.962, 5.109, 9.875], [9.15, 8.701, 11.076], [9.995, 9.21, 8.655], [10.288, 8.379, 10.0], [1.131, 2.947, 11.247], [6.322, 9.556, 6.169], [4.019, 7.942, 6.587], [8.679, 4.283, 8.443], [5.24, 5.618, 9.913], [8.643, 7.262, 11.587], [1.177, 5.092, 6.452], [6.14, 9.698, 7.787], [0.122, 8.522, 5.607], [1.983, 10.389, 12.909], [4.744, 5.787, 8.449], [5.435, 4.437, 5.834], [9.903, 0.354, 8.705], [5.357, 5.529, 11.514], [5.652, 0.36, 5.509], [0.051, 3.935, 6.23], [4.483, 4.296, 12.099], [9.838, 3.474, 7.624], [5.174, 2.776, 10.171], [8.956, 8.503, 7.643], [1.294, 0.329, 10.399], [0.746, 0.276, 11.95], [6.209, 2.269, 9.042], [4.578, 7.365, 8.024], [5.369, 8.294, 5.755], [9.338, 4.465, 5.276], [5.329, 8.54, 11.92], [8.583, 6.984, 5.365], [2.973, 9.179, 6.496], [0.28, 2.664, 9.888], [1.333, 9.26, 6.454], [5.412, 1.902, 7.671], [2.673, 2.769, 10.806], [9.041, 8.372, 6.021], [6.759, 8.613, 12.747], [1.845, 1.586, 6.352], [9.648, 4.577, 19.131], [5.596, 4.886, 7.396], [4.158, 2.83, 11.422], [6.581, 9.802, 9.394], [3.397, 1.702, 5.942], [9.876, 9.827, 12.058], [3.217, 5.222, 8.136], [0.969, 8.95, 8.01], [6.674, 5.241, 5.135], [6.486, 7.72, 24.438], [6.164, 0.877, 16.68], [10.442, 5.981, 24.812], [6.486, 8.582, 17.902], [4.251, 0.767, 16.719], [9.566, 7.621, 19.283], [2.384, 9.478, 24.859], [5.189, 9.469, 24.808], [2.703, 4.222, 23.035], [10.483, 4.233, 22.848], [5.152, 6.282, 16.982], [1.861, 4.284, 19.546], [2.385, 5.972, 24.853], [7.959, 0.723, 23.047], [6.485, 0.721, 24.435], [7.631, 9.474, 24.865], [0.241, 4.008, 20.779], [10.49, 0.724, 22.852], [7.047, 2.41, 14.502], [10.435, 2.485, 24.802], [2.708, 0.722, 23.044], [1.309, 9.56, 21.241], [5.24, 7.714, 22.85], [7.961, 7.727, 23.054], [1.712, 8.775, 17.368], [6.259, 3.868, 16.881], [0.913, 10.086, 16.153], [5.232, 4.219, 22.842], [2.379, 2.477, 24.854], [4.176, 1.595, 12.472], [10.454, 0.789, 17.38], [0.966, 10.063, 18.716], [2.723, 2.567, 19.013], [10.491, 7.738, 22.859], [4.425, 7.485, 19.055], [7.955, 4.228, 23.042], [3.823, 5.972, 23.325], [7.626, 2.474, 24.854], [9.073, 5.977, 23.338], [1.235, 4.226, 24.432], [2.832, 6.012, 19.658], [5.238, 0.716, 22.847], [4.159, 9.471, 21.245], [5.188, 5.965, 24.804], [5.408, 7.957, 20.776], [8.257, 6.343, 17.605], [0.49, 7.875, 20.796], [8.2, 9.268, 19.379], [5.184, 2.472, 24.801], [9.505, 2.477, 21.265], [9.189, 0.541, 19.112], [1.241, 7.727, 24.442], [1.236, 0.726, 24.436], [9.292, 5.876, 21.207], [3.824, 9.473, 23.33], [7.631, 5.97, 24.863], [9.068, 2.478, 23.328], [4.085, 0.978, 18.88], [10.441, 9.485, 24.823], [3.819, 2.473, 23.324], [3.932, 2.559, 21.105], [5.801, 8.481, 15.354], [9.214, 9.394, 21.165], [0.098, 0.562, 20.708], [0.274, 7.295, 16.643], [6.481, 4.222, 24.43], [5.11, 0.77, 20.653], [9.077, 9.478, 23.342], [2.709, 7.725, 23.047], [5.474, 3.944, 20.735], [6.426, 2.278, 20.576], [4.331, 6.018, 21.14], [8.965, 1.708, 16.304], [2.4, 5.55, 17.495], [5.072, 7.922, 17.444], [6.454, 9.808, 20.244], [1.784, 7.618, 19.112], [3.866, 2.79, 16.964], [6.998, 4.936, 19.799], [2.644, 7.479, 15.535], [4.785, 4.329, 17.082], [8.465, 5.922, 19.49], [8.413, 7.584, 15.067], [0.714, 6.907, 12.787], [1.443, 6.084, 21.132], [0.39, 5.395, 13.069], [2.366, 5.769, 15.754], [8.906, 9.164, 17.266], [9.262, 5.01, 12.596], [7.261, 7.405, 20.177], [3.844, 4.871, 15.347], [7.754, 10.263, 14.656], [7.481, 1.323, 15.564], [1.382, 2.093, 17.656], [3.749, 0.542, 14.825], [3.761, 9.248, 17.18], [1.347, 2.102, 20.426], [9.116, 7.59, 16.703], [0.968, 5.047, 14.765], [4.385, 4.301, 18.949], [7.141, 8.694, 14.464]]}, "structure_after_r2SCAN": {"cell_angstrom": [10.5, 10.5, 30.0], "elements": "O Si O O O O O O Si Si O O O Si O O O Si O O Si O O O Si Si O Si Si Si Si O O O O O O Si Si O Si O Si O O O O O Si Si O O O Si O O O Si O O Si O Si O O Si Si O O O O O Hf O O O Hf O O O O O O O O O Hf O Hf O O O O O O O Hf O O O O O Hf O Hf O O O Hf O Hf Hf Hf O O O Hf O Hf Hf O O O Hf Hf O Hf O Hf O O Hf O O O Hf O Hf Hf Hf O Hf O O O O V O O O O O V W O O O V W O O O O O V O O O O V O O V", "tags": "11000011000111110101000110110001100010001001010111000100100101010110100021211122221122221212212211122111121222221212111121122122212211111212211111111111111111111111111111111", "positions_angstrom": [[1.189, 4.489, 11.764], [0.685, 1.249, 9.162], [7.84, 9.416, 5.603], [8.157, 5.403, 7.392], [1.144, 0.239, 5.85], [3.814, 4.537, 5.59], [8.007, 9.294, 10.004], [6.725, 0.887, 9.659], [5.002, 1.686, 6.125], [2.759, 5.348, 6.553], [5.724, 2.92, 5.379], [0.498, 1.907, 12.293], [5.498, 9.053, 10.356], [3.532, 0.314, 13.191], [6.946, 5.246, 11.722], [4.936, 6.994, 12.065], [7.448, 3.324, 8.901], [8.444, 5.674, 11.324], [1.737, 1.59, 7.972], [4.306, 9.479, 12.697], [8.158, 5.497, 5.765], [0.932, 2.723, 5.652], [3.029, 6.828, 5.971], [8.969, 5.108, 9.874], [9.134, 8.716, 11.064], [9.995, 9.21, 8.655], [10.282, 8.381, 10.002], [1.125, 2.969, 11.213], [6.322, 9.556, 6.169], [4.019, 7.942, 6.587], [8.679, 4.283, 8.443], [5.257, 5.649, 9.911], [8.593, 7.278, 11.551], [1.177, 5.092, 6.452], [6.14, 9.698, 7.787], [0.122, 8.522, 5.607], [1.975, 10.424, 12.886], [4.744, 5.787, 8.449], [5.435, 4.437, 5.834], [9.903, 0.354, 8.705], [5.379, 5.533, 11.508], [5.652, 0.36, 5.509], [0.051, 3.935, 6.23], [4.475, 4.311, 12.075], [9.838, 3.474, 7.624], [5.165, 2.819, 10.131], [8.956, 8.503, 7.643], [1.288, 0.346, 10.394], [0.731, 0.304, 11.94], [6.208, 2.276, 9.034], [4.578, 7.365, 8.024], [5.369, 8.294, 5.755], [9.338, 4.465, 5.276], [5.336, 8.566, 11.904], [8.583, 6.984, 5.365], [2.973, 9.179, 6.496], [0.267, 2.669, 9.867], [1.333, 9.26, 6.454], [5.412, 1.902, 7.671], [2.665, 2.786, 10.783], [9.041, 8.372, 6.021], [6.785, 8.743, 12.682], [1.845, 1.586, 6.352], [9.652, 4.795, 18.95], [5.596, 4.886, 7.396], [4.156, 2.851, 11.381], [6.576, 9.814, 9.387], [3.397, 1.702, 5.942], [9.864, 9.848, 12.042], [3.217, 5.222, 8.136], [0.969, 8.95, 8.01], [6.674, 5.241, 5.135], [6.527, 7.938, 24.261], [6.236, 1.136, 16.503], [10.483, 6.2, 24.634], [6.504, 8.834, 17.798], [4.323, 1.021, 16.597], [9.602, 7.842, 19.083], [2.425, 9.696, 24.682], [5.23, 9.687, 24.631], [2.744, 4.441, 22.858], [10.524, 4.452, 22.671], [5.221, 6.501, 16.845], [1.85, 4.518, 19.306], [2.426, 6.19, 24.676], [7.999, 0.942, 22.87], [6.525, 0.939, 24.258], [7.671, 9.692, 24.688], [0.268, 4.236, 20.588], [10.53, 0.943, 22.674], [7.12, 2.658, 14.336], [10.475, 2.703, 24.625], [2.749, 0.941, 22.866], [1.346, 9.767, 21.04], [5.28, 7.933, 22.673], [8.002, 7.946, 22.877], [1.767, 8.981, 17.192], [6.36, 4.101, 16.799], [0.901, 10.243, 15.964], [5.273, 4.438, 22.665], [2.419, 2.695, 24.676], [4.197, 1.582, 12.382], [10.538, 1.0, 17.188], [1.052, 10.288, 18.517], [2.772, 2.81, 18.853], [10.532, 7.957, 22.682], [4.448, 7.701, 18.886], [7.996, 4.447, 22.865], [3.864, 6.19, 23.148], [7.666, 2.692, 24.676], [9.114, 6.196, 23.161], [1.276, 4.444, 24.254], [2.867, 6.223, 19.48], [5.279, 0.934, 22.67], [4.204, 9.691, 21.064], [5.228, 6.183, 24.626], [5.436, 8.174, 20.6], [8.25, 6.552, 17.438], [0.526, 8.081, 20.613], [8.239, 9.505, 19.216], [5.224, 2.691, 24.624], [9.553, 2.698, 21.08], [9.269, 0.748, 18.918], [1.282, 7.946, 24.264], [1.276, 0.945, 24.259], [9.337, 6.106, 21.022], [3.865, 9.691, 23.153], [7.671, 6.189, 24.686], [9.109, 2.696, 23.151], [4.152, 1.225, 18.704], [10.481, 9.704, 24.645], [3.86, 2.692, 23.147], [3.96, 2.783, 20.922], [5.868, 8.692, 15.291], [9.262, 9.621, 20.984], [0.144, 0.79, 20.533], [0.32, 7.492, 16.495], [6.522, 4.44, 24.253], [5.16, 0.99, 20.492], [9.118, 9.696, 23.165], [2.75, 7.944, 22.87], [5.51, 4.163, 20.58], [6.464, 2.503, 20.435], [4.368, 6.236, 20.969], [9.035, 1.956, 16.136], [2.526, 5.748, 17.288], [5.12, 8.158, 17.273], [6.506, 10.041, 20.092], [1.81, 7.812, 18.92], [3.962, 3.043, 16.764], [7.015, 5.158, 19.624], [2.724, 7.702, 15.348], [4.878, 4.575, 16.933], [8.481, 6.145, 19.32], [8.481, 7.783, 14.929], [0.738, 6.981, 12.586], [1.501, 6.296, 20.96], [0.438, 5.485, 12.976], [2.52, 5.976, 15.552], [8.908, 9.368, 17.094], [9.296, 5.068, 12.594], [7.305, 7.628, 20.025], [4.009, 5.108, 15.127], [7.793, 10.48, 14.511], [7.555, 1.565, 15.392], [1.513, 2.262, 17.439], [3.763, 0.651, 14.744], [3.816, 9.475, 17.044], [1.389, 2.335, 20.241], [9.17, 7.787, 16.579], [1.091, 5.207, 14.64], [4.424, 4.521, 18.787], [7.206, 8.893, 14.38]]}, "run_times": ["melt and quench of 2 cells with the learned potential PET-MAD, 64 runs (173 atoms): 3,516 to 6,441 s each on 4 vCPUs (AMD EPYC).", "r²SCAN relaxation, 128 runs (173 atoms): 107 to 1,546 s each on 16 vCPUs (AMD EPYC, Intel Xeon).", "HSE06 single point, 4 runs (173 atoms): 647 to 3,188 s each on 16 vCPUs (AMD EPYC, Intel Xeon)."]}